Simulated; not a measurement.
{"material": "amorphous Mo₇₉Ge₂₁", "nominal_atomic_percent": {"Ge": 21, "Mo": 79}, "how_its_cells_were_made": "The learned potential PET-MAD-S 1.6 cooled 6 melts of about 100 atoms (starting temperature 2000 to 2300 K) at 16 to 18 K/ps, with its pressure corrected to DFT's, to 45% of their starting temperature, and then to 300 K in a few ps. VASP, in r²SCAN at one k-point, without spin, then relaxed each glass's atoms and volume at 0 K. So fast a quench leaves more disorder than a real glass has, and the composition may really crystallise or unmix.", "cell": "Number 6 of 6. One cell's values scatter about the glass's.", "atoms_in_the_cell": {"Ge": 21, "Mo": 79}, "structure": {"method": "A learned potential's quench, relaxed in r²SCAN by VASP.", "cubic_cell_side_angstrom": 11.642, "positions_angstrom": {"Ge": [[6.42, 11.41, 5.15], [2.58, 10.92, 0.5], [5.52, 5.36, 10.67], [7.53, 8.16, 1.7], [1.32, 1.1, 4.97], [3.73, 8.76, 9.23], [9.92, 6.46, 10.23], [6.36, 3.88, 3.59], [6.63, 2.67, 8.14], [11.49, 1.81, 9.47], [10.54, 6.28, 3.9], [4.5, 4.56, 5.61], [11.42, 9.76, 8.07], [2.33, 4.16, 1.61], [10.08, 1.65, 4.57], [9.5, 5.05, 6.7], [9.63, 8.83, 5.71], [1.07, 6.25, 8.6], [9.56, 10.98, 1.47], [0.29, 3.72, 4.47], [3.07, 7.76, 4.94]], "Mo": [[3.34, 10.94, 7.97], [3.12, 6.16, 6.99], [10.36, 10.58, 10.49], [7.55, 7.13, 10.83], [1.5, 10.35, 9.94], [3.27, 3.83, 10.75], [3.79, 0.47, 5.61], [5.23, 8.04, 11.3], [10.52, 7.27, 7.65], [0.78, 5.61, 11.22], [1.14, 2.12, 2.59], [2.37, 1.16, 10.12], [9.06, 8.9, 9.08], [9.75, 4.0, 11.25], [7.24, 8.86, 4.6], [9.37, 1.39, 11.19], [11.63, 11.08, 3.35], [7.62, 1.62, 3.57], [4.72, 10.97, 10.49], [4.82, 10.28, 1.39], [1.8, 8.4, 7.36], [0.34, 9.64, 1.15], [8.28, 1.43, 6.45], [5.66, 2.3, 5.72], [7.57, 0.43, 9.57], [0.32, 8.23, 4.84], [4.79, 4.46, 8.26], [1.27, 0.77, 7.49], [9.79, 8.43, 0.25], [1.74, 3.67, 8.56], [10.04, 1.93, 2.04], [5.14, 0.96, 3.11], [3.85, 2.04, 8.08], [10.9, 4.52, 8.88], [5.21, 1.84, 10.28], [10.87, 11.27, 5.94], [6.59, 1.01, 0.68], [8.97, 10.99, 4.17], [0.47, 7.01, 1.75], [2.4, 3.24, 6.15], [5.66, 6.93, 8.4], [0.66, 2.99, 11.55], [11.16, 2.65, 6.75], [0.46, 5.6, 6.18], [6.49, 5.78, 1.39], [5.08, 3.56, 1.2], [7.25, 3.38, 10.74], [5.12, 7.94, 2.62], [1.73, 5.84, 3.7], [7.47, 10.13, 11.47], [8.12, 3.58, 1.66], [2.65, 11.61, 3.0], [4.53, 9.89, 4.18], [6.44, 9.32, 9.05], [1.96, 10.16, 5.41], [7.73, 7.4, 6.87], [4.31, 5.58, 3.24], [3.43, 1.62, 0.92], [7.91, 10.39, 6.98], [7.0, 10.59, 2.56], [9.18, 4.1, 4.24], [4.75, 9.07, 6.66], [7.73, 6.28, 3.69], [7.0, 4.73, 6.26], [9.32, 6.08, 1.43], [0.34, 0.52, 0.48], [3.55, 2.86, 3.68], [5.57, 6.91, 5.42], [5.8, 0.15, 7.72], [2.65, 8.42, 0.03], [9.12, 2.76, 8.64], [11.18, 4.32, 2.07], [9.91, 0.2, 8.26], [3.56, 6.2, 0.82], [9.85, 8.63, 3.02], [2.31, 8.75, 2.65], [0.32, 8.08, 10.29], [3.24, 6.31, 9.8], [7.84, 5.26, 8.9]]}}, "density": {"method": "The volume that VASP's r²SCAN gave after the learned potential's quench.", "known_error": "Against 31 measured amorphous metals it was 3% high on average, and its root-mean-square error in a change was 9%.", "g_per_cm3": 9.58}, "resistivity": {"method": "Calculated by the Kubo–Greenwood formula, in r²SCAN without spin, by our plane-wave PAW DFT code, at 500 eV on a shifted 3×3×3 mesh. The formula's delta function is broadened to a half-width of 0.1 eV at 1/e of its height. The conductivity is averaged over the axes. The structure is VASP's relaxed one, with no thermal motion, so the temperature enters only by the Fermi function. Spin–orbit coupling, localisation beyond the cell, and a real sample's impurities, voids and surfaces are left out.", "known_error": "It narrowly missed our bar on 93 measured amorphous metals with under 40% of Mn, Fe and Co. It was about 10% low on average, and the root-mean-square error of the logarithm was 26% (32% among films), against 53% for one constant. By a split made afterwards, the 71 that are based on transition metals give 21% against 28%, with 83% of clearly different pairs in the right order, where our bar is 85%. All ten that measure over 300 µΩ cm came out at 0.4 to 0.7 of that. Only one of the 93 held nitrogen, and none was a boride or phosphide of an early transition metal.", "at_300_k_microohm_cm": 145.0, "at_other_broadenings_microohm_cm": {"0.05 eV": 145.0, "0.2 eV": 143.0, "0.4 eV": 134.0}, "notes_on_the_results": {"cautions": ["Among the checked alloys that were calculated at 100 to 200 µΩ cm, one constant did as well as this method (22%), so a small difference from another such alloy may not be real."]}}, "density_of_states": {"method": "Our sums over the same levels, in r²SCAN without spin, by our plane-wave PAW DFT code, each broadened by exp(−x²/s²) with s = 0.15 eV, and counting both spins.", "known_error": "It wasn't checked against measurements. A measured Sommerfeld coefficient is larger than the bare one, by the electrons' coupling to vibrations and spins.", "at_the_fermi_level_per_ev_and_atom": 0.68}, "run_times": ["r²SCAN ground state and Kubo–Greenwood sums in our DFT code (100 atoms): 269 s on 16 vCPUs (AMD EPYC)."]}